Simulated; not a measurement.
{"formula": "Ru2PdPt9", "space_group": "P4/mmm", "property": "electric field gradients and quadrupole couplings", "method": {"name": "r²SCAN", "program": "dft", "known_error": "In our tests on 74 crystals, none a known magnet or with a U, 83 quadrupole couplings lay typically 10% from the measured ones, but small ones can be far off, and in four salts with nearly degenerate d orbitals Fe's Mössbauer splittings were mostly 1.6 to 3 times too large."}, "notes": ["Spin–orbit coupling is left out, which can move the gradients at and beside Pt. In our tests it moved some heavy elements' by next to nothing, and Bi's in Bi₂Se₃ by over half.", "The gradients are those of the magnetic state, whose order, uneven filling of the orbitals or slight distortion can give a site a gradient or an asymmetry that the structure's symmetry forbids.", "The remaining notes are on the crystal's structure and ground state.", "The magnetic orders were compared without spin–orbit coupling, which is strong on Ru, and can change which is lowest.", "r²SCAN can give a metal moments that are too large, or that the real one lacks, and can choose the wrong order."], "caution": "Some of these results are doubtful; see the notes after them.", "structure": {"cell": {"a": 3.924, "c": 11.774}, "sites": [["Ru", "2g", 0, 0, 0.3311], ["Pd", "1a", 0, 0, 0], ["Pt", "1c", 0.5, 0.5, 0], ["Pt", "2e", 0, 0.5, 0.5], ["Pt", "2h", 0.5, 0.5, 0.3349], ["Pt", "4i", 0, 0.5, 0.1697]], "relaxed_in": "r²SCAN", "starting_structure": "a calculated one from the Alexandria database"}, "values": {"sites": null}, "ground_state": {"method": "r²SCAN", "program": "dft", "energy_above_hull_meV_per_atom": 27, "magnetic_order": "antiferromagnetic"}, "notes_on_the_results": {"notes": ["The gradients are for atoms at rest. Vzz is the tensor's principal value of largest size, in 10²¹ V/m², and η its asymmetry. A site's number counts its element's sites in the structure's order. None is given as a value, since a gradient at Pt didn't settle.", "The gradient at Pt1 didn't settle, since its Vzz of about −0.90 changes by 0.47 on a coarser mesh of k-points.", "At Pt2, Vzz = ±1.19 to 1.50 and η = 0.38 to 0.98.", "At Pt3, Vzz = −2.20 along c and η = 0.43.", "At Pt4, Vzz = −1.57 to −0.88 at right angles to c and η = 0.06 to 0.50. A coarser mesh of k-points changes it by 8%.", "By Löwdin's projections, Pt2's d orbitals hold 8.91 electrons, and dxy + dx²−y² − (dxz + dyz)/2 − dz² is +0.01, with z along the axis of Vzz; Pt3's d orbitals hold 8.91 electrons, and dxy + dx²−y² − (dxz + dyz)/2 − dz² is 0.00, with z along the axis of Vzz; Pt4's d orbitals hold 8.92 electrons, and dxy + dx²−y² − (dxz + dyz)/2 − dz² is +0.01, with z along the axis of Vzz. These counts move charge from anions to cations, so they compare only between sites with like neighbours, and to about 0.03 electron. A positive imbalance makes Vzz more positive, but uneven p orbitals, which aren't counted, often outweigh it.", "Vzz at other sites: Ru −2.16, Pd −0.56. Vzz at Pd is unsure, since it changes much with the k-points.", "At another element's site that isn't called unsure, a coarser mesh of k-points may change the gradient by up to a quarter, or by 0.04 × 10²¹ V/m² where it is small."]}, "run_times": {"this_property": ["r²SCAN single point with electric field gradients, 2 runs (24 atoms, spin-polarised, 800 eV cutoff): 2.2 min (320 k-points) and 14 min (528 k-points) on 16 vCPUs.", "r²SCAN single point (24 atoms, 320 k-points, spin-polarised): 79 s on 16 vCPUs (AMD EPYC).", "Together these used 4.7 vCPU-hours."]}}